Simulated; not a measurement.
{"formula": "Sr2MgAu4In3", "space_group": "P-4m2", "property": "orbital make-up of the electronic states", "method": {"name": "r²SCAN, with Löwdin's projections of the states", "program": "our DFT code", "known_error": "In our tests on 61 crystals, our DFT code and VASP agreed within 0.05 eV on a centre and 1 point on a share nine times in ten, but another choice of orbitals often changes a share by 10 to 60% of itself, and typically moves a centre by 0.1 eV, or by 0.3 for an early metal's d and 0.7 for a metal's p."}, "notes": ["Our DFT code projects the states on free atoms' orbitals, made orthogonal by Löwdin's method, and our own script averages over energy, so counts and shares are approximate.", "A shell's centre is the mean energy of the middle 80% of its filled states, over all its element's atoms, and its marks are the means around their 10% and 90% points. Its count includes its share of the bonds, so a formally empty shell has one too.", "Energies are from the Fermi level, and states are counted down to −12 eV, or −17 for In 5s and In 5p. A shell may have gaps between its marks, so its centre is a mean and needn't be a level. Weight in a distant band can pull a mark far out, and the centre too.", "Densities of states are of both spins, and are converged to about 5%, except beside narrow peaks and in dips. Those at the Fermi level are averaged over about 0.1 eV, so beside a steep edge they take in its tail.", "The rest of the states lies in shells that aren't named, such as most elements' outer s, or in no orbital, as between the atoms. Most metals' empty p shells aren't projected on, so their neighbours' counts and shares take in part of that weight.", "The empty d shell of Sr is projected on for the shares, and not for the counts.", "The d shell of Sr is wide enough to take in part of the neighbours' states, so its weight at the Fermi level can be too high.", "These states are calculated without spin–orbit coupling, which would split Au 5d and In 5p."], "structure": {"cell": {"a": 4.741, "c": 11.067}, "sites": [["Sr", "2g", 0, 0.5, 0.2618], ["Mg", "1a", 0, 0, 0], ["Au", "1c", 0.5, 0.5, 0.5], ["Au", "1d", 0, 0, 0.5], ["Au", "2g", 0, 0.5, 0.8711], ["In", "1b", 0.5, 0.5, 0], ["In", "2g", 0, 0.5, 0.6271]], "relaxed_in": "r²SCAN", "starting_structure": "a calculated one from the Alexandria database"}, "values": {"filled_shells": {"Au 5d": {"electrons_per_atom": 9.7, "centre_eV": -4.82, "lower_mark_eV": -5.6, "upper_mark_eV": -4.0}, "In 5s": {"electrons_per_atom": 1.5, "centre_eV": -5.62, "lower_mark_eV": -8.0, "upper_mark_eV": -1.4}, "In 5p": {"electrons_per_atom": 2.7, "centre_eV": -2.65, "lower_mark_eV": -5.8, "upper_mark_eV": -0.3}}, "states_at_the_fermi_level_per_eV_per_atom": 0.54, "mean_states_per_eV_per_atom_in_ranges_from_the_fermi_level": {"−1.5 to 0 eV": 0.41, "−0.3 to 0 eV": 0.49, "0 to 0.3 eV": 0.49, "0 to 1.5 eV": 0.4}, "shares_at_the_fermi_level_percent": {"In 5p": 46, "Sr 4d": 25, "Au 5d": 7, "In 5s": 3, "the rest": 18}, "states_at_the_fermi_level_per_eV_per_atom_of_its_element": {"Sr 4d": 0.67, "Au 5d": 0.094, "In 5s": 0.06, "In 5p": 0.83}}, "ground_state": {"method": "r²SCAN", "program": "our DFT code", "energy_above_hull_meV_per_atom": 41, "magnetic_order": "none"}, "notes_on_the_results": {"notes": ["Within 1.5 eV of the Fermi level the density of states, per eV and atom and averaged over about 0.1 eV, is highest (0.54) at the Fermi level. Within 1.5 eV of the Fermi level it is lowest (0.31) at the lower end of that range."]}, "run_times": {"this_property": ["Our DFT code, r²SCAN single point with density of states, 2 runs (10 atoms, 256 k-points, 1,176-point k-mesh for the density of states): 34 to 37 s each on 16 vCPUs (AMD EPYC).", "Of these, the runs added for the analysis of the shells (methods run: r²SCAN) used 9.1 vCPU-minutes.", "Of these, the runs added for the analysis of the Fermi level (methods run: r²SCAN) used 9.9 vCPU-minutes.", "A calculation may also rest on runs that weren't added for it."]}}